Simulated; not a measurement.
{"what": "the Si 2p XPS line, atom by atom", "series": ["the Si 2p line in this stack, by the atom's bonds and depth, with typical atoms of the commonest and the most unlike bondings", "the Si 2p line of a film, from that of the 4H-SiC beside it, by the film", "the Si 2p line of Si in each bonding at an interface, from that of the 4H-SiC there, by the stack"], "stack": "nitrided SiO₂ on 4H-SiC(11-20)", "model": "The clean cell has 251 atoms and is 10.7 × 10.1 Å in the plane. It repeats 15 Å of 4H-SiC and 12 Å of amorphous SiO₂, with no vacuum. In the plane the 4H-SiC has r²SCAN's lattice constant (a = 3.078 Å). The film is one small, fully bonded network of about 2.3 g/cm³, which stands in for the glass. Each face has seven Si–O and one C–Si bonds to the film, with six threefold N atoms in place of C. The cell is one of 48 networks that were annealed by switching bonds under a model of springs, with four H atoms on chosen sorts of site. The learned potential PET-MAD relaxed the lowest, and r²SCAN chose among eight for a low energy, a clean gap, a small field in the channel and a usual density. The cell was aged until 47 anneals and pushes with PET-MAD proposed nothing that r²SCAN put 0.01 eV lower. r²SCAN then relaxed its atoms and its period. A real interface has many local structures, and this is only one.", "method": "XPS binding energies by ΔSCF in VASP 6.6.1, with plane waves to 420 eV and PAW potentials, in the screened hybrid HSE06, the meta-GGA r²SCAN and the GGA PBEsol, each self-consistent. A binding energy is the total energy with one core electron taken from one atom, less the ground state's, with the atoms held. The valence electrons relax about the hole. The hole is spherical and has no spin, and the other core electrons are frozen, so there are no multiplets, spin–orbit splittings, satellites or widths. The structures were relaxed beforehand in our DFT code's HSE06. The runs have the one k-point (¼, ¼, ¼). The electron leaves the cell, and the hole's periodic images are removed by this study's own solution of Komsa and Pasquarello's model, with the layers' calculated optical permittivities. That leaves a lone hole at its nearest interface, with the thick layer on each side going on for ever, and with any layer of under 8.5 Å between them as it is. No layer has free carriers. The PAW files are C, H, N, O and Si_GW. VASP's warning from BRMIX comes once, as a charged cell's run starts from neutral atoms' densities, and is harmless there. Where mixing didn't settle, a run went on by direct minimisation, and any error from FEXCP is that first try's.", "known_errors": "Against measurements, this study's HSE06 values (r²SCAN's at metals) were off on average by 0.32 eV (28.4%) in 55 shifts of atoms at interfaces or defects (with the right sign in 50 of the 51 of 0.3 eV or more), 0.33 eV (12.1%) in 16 shifts between layers (with the right sign in 16 of the 16 of 0.3 eV or more) and 0.42 eV (42% of a typical shift of 1 eV) in 38 lines counted from another element's or from a metal's Fermi level. Our marks are 25% with nine right signs in ten for each of the first two groups, and 0.5 eV for the third. By those, the first misses. Without GeO₂'s values, whose miss led us to change Ge's PAW file, the first group was 0.29 eV (26.6%) off, and the first misses. 49 more measured values have no calculated one. A measured peak's assignment to a bonding is itself often inferred, and some were measured on another shell, as Ga's and Ge's 3d. Of the shifts in the first two groups, Si's 36 were 0.20 eV (10.8%) off. As a test of the frozen core, HSE06's shifts between gas molecules were set against all-electron ΔSCF in PySCF: Si 2p was, on average over 5 shifts, 0.26 eV (12%) too large. In r²SCAN, a cell of twice the area moved six shifts in three clean stacks by up to 0.04 eV (4% of a shift of 1 eV), and a 4 × 4 mesh of k-points by up to 0.01. A shift between two layers includes this model's interface dipole. Its error can only be judged from the band offsets, which have the functional's own error too.", "conventions": "A shift is positive where the binding energy is higher, and counts from a layer's mean line in the clean stack: Si 2p from that of the 4H-SiC. A mean line is that of the layer's regular inner atoms, with their mean initial state and the mean screening of up to three of them. A shift's initial-state part is that of the core's Kohn–Sham level in the ground state, and its final-state part is the rest, which comes from how the hole is screened. Each binding energy is calculated as a difference from the same line in a gas, and put on an absolute scale by the measured Si 2p at 107.3 eV in SiH₄ (as given in Ozaki, arXiv:1607.05544, 2016). A shift uses no measured value. The valence edge of 4H-SiC is its bulk's, at the layer's middle in the clean stack, in each functional's own bands, and a crystal's includes spin–orbit coupling. Its distance from this cell's last filled level is our DFT code's, with r²SCAN's for PBEsol. A measurement from the Fermi level is higher by that level's height over the edge. An IAO charge is an atom's charge in our DFT code's intrinsic atomic orbitals, in HSE06, without the hole. Atoms keep their numbers in the clean stack. A depth counts from the plane that divides two layers, which an interface's own atoms can lie on either side of. Both interfaces are 4H-SiC(11-20) under nitrided SiO₂.", "mean_lines": [{"line": "Si 2p", "layer": "4H-SiC", "inner_atoms": 48, "of_which_a_hole_counts_in_the_mean": 1, "shift_eV": "the zero", "Si 2p binding energy from the valence edge of 4H-SiC, eV": {"HSE06": 99.26, "r²SCAN": 99.61, "PBEsol": 99.83}, "standard_deviation_of_their_initial_state_shifts_in_PBEsol_eV": 0.07, "slope_of_the_layer's_initial_state_shifts_along_z_in_PBEsol_eV_per_nm": 0.0, "part of the line that is screening by the other layers, in the continuum model, eV": 0.04}, {"line": "Si 2p", "layer": "amorphous SiO₂", "inner_atoms": 16, "of_which_a_hole_counts_in_the_mean": 3, "shift_eV": {"HSE06": 2.8, "r²SCAN": 2.86, "PBEsol": 2.62}, "Si 2p binding energy from the valence edge of 4H-SiC, eV": {"HSE06": 102.06, "r²SCAN": 102.47, "PBEsol": 102.45}, "standard_deviation_of_their_initial_state_shifts_in_PBEsol_eV": 0.14, "slope_of_the_layer's_initial_state_shifts_along_z_in_PBEsol_eV_per_nm": 0.04, "part of the line that is screening by the other layers, in the continuum model, eV": -0.16}], "atoms_with_a_hole": [{"atom": "Si129", "place": "2.2 Å into the 4H-SiC from interface 1", "bonds_angstrom": {"N148": 1.784, "C136": 1.867, "C116": 1.876, "C130": 1.905}, "iao_charge": 1.17, "Si 2p shift, eV": {"HSE06": 0.41, "r²SCAN": 0.42, "PBEsol": 0.37}, "parts_of_PBEsol's_shift_eV": {"initial_state": 0.22, "final_state": 0.15}}, {"atom": "Si153", "place": "0.7 Å into the 4H-SiC from interface 1", "bonds_angstrom": {"O222": 1.623, "N146": 1.745, "C154": 1.866, "C132": 1.868}, "iao_charge": 1.42, "Si 2p shift, eV": {"HSE06": 0.93, "r²SCAN": 0.97, "PBEsol": 0.86}, "parts_of_PBEsol's_shift_eV": {"initial_state": 0.38, "final_state": 0.48}}, {"atom": "Si157", "place": "0.7 Å into the 4H-SiC from interface 1", "bonds_angstrom": {"H162": 1.478, "N148": 1.767, "C144": 1.893, "C158": 1.903}, "iao_charge": 1.03, "Si 2p shift, eV": {"HSE06": 0.42, "r²SCAN": 0.45, "PBEsol": 0.38}, "parts_of_PBEsol's_shift_eV": {"initial_state": 0.04, "final_state": 0.34}}, {"atom": "Si188", "place": "2.0 Å into the amorphous SiO₂ from interface 1", "bonds_angstrom": {"O198": 1.585, "O224": 1.593, "O228": 1.594, "O195": 1.611}, "iao_charge": 1.83, "Si 2p shift, eV": {"HSE06": 2.23, "r²SCAN": 2.3, "PBEsol": 2.07}, "parts_of_PBEsol's_shift_eV": {"initial_state": 0.66, "final_state": 1.41}}, {"atom": "Si181", "place": "5.6 Å into the amorphous SiO₂ from interface 1", "bonds_angstrom": {"O221": 1.606, "O241": 1.621, "O249": 1.622, "O248": 1.622}, "iao_charge": 1.84, "Si 2p shift, eV": {"HSE06": 2.7, "r²SCAN": 2.76, "PBEsol": 2.52}, "parts_of_PBEsol's_shift_eV": {"initial_state": 0.92, "final_state": 1.6}}, {"atom": "Si187", "place": "5.6 Å into the amorphous SiO₂ from interface 1", "bonds_angstrom": {"O212": 1.605, "O209": 1.607, "O248": 1.628, "O238": 1.63}, "iao_charge": 1.83, "Si 2p shift, eV": {"HSE06": 2.76, "r²SCAN": 2.82, "PBEsol": 2.58}, "parts_of_PBEsol's_shift_eV": {"initial_state": 0.99, "final_state": 1.59}}, {"atom": "Si175", "place": "5.8 Å into the amorphous SiO₂ from interface 1", "bonds_angstrom": {"O217": 1.618, "O216": 1.621, "O199": 1.623, "O232": 1.628}, "iao_charge": 1.85, "Si 2p shift, eV": {"HSE06": 3.02, "r²SCAN": 3.08, "PBEsol": 2.84}, "parts_of_PBEsol's_shift_eV": {"initial_state": 1.23, "final_state": 1.61}}, {"atom": "Si191", "place": "1.6 Å into the amorphous SiO₂ from interface 2", "bonds_angstrom": {"O201": 1.613, "O206": 1.618, "O242": 1.626, "O250": 1.655}, "iao_charge": 1.83, "Si 2p shift, eV": {"HSE06": 2.72, "r²SCAN": 2.78, "PBEsol": 2.53}, "parts_of_PBEsol's_shift_eV": {"initial_state": 1.25, "final_state": 1.28}}, {"atom": "Si176", "place": "0.7 Å into the amorphous SiO₂ from interface 2", "bonds_angstrom": {"O193": 1.612, "O213": 1.642, "O223": 1.648, "C8": 1.91}, "iao_charge": 1.65, "Si 2p shift, eV": {"HSE06": 1.95, "r²SCAN": 1.99, "PBEsol": 1.82}, "parts_of_PBEsol's_shift_eV": {"initial_state": 0.96, "final_state": 0.86}}, {"atom": "Si3", "place": "0.8 Å into the 4H-SiC from interface 2", "bonds_angstrom": {"O213": 1.637, "N4": 1.756, "N10": 1.761, "C22": 1.87}, "iao_charge": 1.47, "Si 2p shift, eV": {"HSE06": 1.22, "r²SCAN": 1.25, "PBEsol": 1.12}, "parts_of_PBEsol's_shift_eV": {"initial_state": 0.61, "final_state": 0.51}}, {"atom": "Si21", "place": "2.2 Å into the 4H-SiC from interface 2", "bonds_angstrom": {"C28": 1.863, "C40": 1.87, "C22": 1.897, "C8": 1.945}, "iao_charge": 1.05, "Si 2p shift, eV": {"HSE06": 0.11, "r²SCAN": 0.1, "PBEsol": 0.09}, "parts_of_PBEsol's_shift_eV": {"initial_state": 0.03, "final_state": 0.06}}, {"atom": "Si67", "place": "6.8 Å into the 4H-SiC from interface 2", "bonds_angstrom": {"C86": 1.881, "C54": 1.884, "C74": 1.884, "C68": 1.896}, "iao_charge": 1.05, "Si 2p shift, eV": {"HSE06": -0.01, "r²SCAN": -0.01, "PBEsol": -0.01}, "parts_of_PBEsol's_shift_eV": {"initial_state": -0.01, "final_state": 0.0}}], "agreement_of_the_functionals_on_those_shifts": {"margin": 0.1, "all methods": {"on_each_atom's_sign": {"agree": 10, "disagree": 0, "too_close_to_tell": 2}, "on_each_pair's_order": {"agree": 61, "disagree": 0, "too_close_to_tell": 5}}, "r²SCAN against HSE06": {"on_each_atom's_sign": {"agree": 10, "disagree": 0, "too_close_to_tell": 2}, "on_each_pair's_order": {"agree": 62, "disagree": 0, "too_close_to_tell": 4}, "mean_difference": 0.0375, "mean_absolute_difference_as_percent_of_the_mean_size": 2.5, "mean_absolute_difference_in_changes_between_atoms_as_percent_of_their_mean_size": 2.2}, "PBEsol against HSE06": {"on_each_atom's_sign": {"agree": 10, "disagree": 0, "too_close_to_tell": 2}, "on_each_pair's_order": {"agree": 61, "disagree": 0, "too_close_to_tell": 5}, "mean_difference": -0.108, "mean_absolute_difference_as_percent_of_the_mean_size": 7.0, "mean_absolute_difference_in_changes_between_atoms_as_percent_of_their_mean_size": 6.2}}, "PBEsol's initial-state shifts of all the Si atoms, with no hole": [{"layer": "4H-SiC", "bonded_to": "four C", "atoms": 52, "mean_eV": 0.0, "range_eV": [-0.12, 0.14]}, {"layer": "4H-SiC", "bonded_to": "three C and one N", "atoms": 12, "mean_eV": 0.21, "range_eV": [0.1, 0.31]}, {"layer": "4H-SiC", "bonded_to": "two C, one H and one N", "atoms": 2, "mean_eV": 0.07, "range_eV": [0.04, 0.09]}, {"layer": "4H-SiC", "bonded_to": "two C, one N and one O", "atoms": 6, "mean_eV": 0.54, "range_eV": [0.36, 0.96]}, {"layer": "4H-SiC", "bonded_to": "two N, one C and one O", "atoms": 8, "mean_eV": 0.73, "range_eV": [0.57, 1.0]}, {"layer": "amorphous SiO₂", "bonded_to": "three O and one C", "atoms": 2, "mean_eV": 0.97, "range_eV": [0.96, 0.98]}, {"layer": "amorphous SiO₂", "bonded_to": "four O", "atoms": 25, "mean_eV": 0.99, "range_eV": [0.66, 1.3]}], "median minutes for one hole on 32 CPUs, with each functional starting from the last one's orbitals": {"PBEsol": 2.2, "r²SCAN": 2.9, "HSE06": 12.4}, "run_times": ["single points of the ground state in VASP, in PBEsol, then r²SCAN, then HSE06 (251 atoms): 1,236 s on 32 vCPUs (AMD EPYC).", "single points with a core hole in VASP, in PBEsol, then r²SCAN, then HSE06, 12 runs (251 atoms): 786 to 2,038 s each on 32 vCPUs (AMD EPYC, Intel Xeon)."]}